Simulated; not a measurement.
{"formula": "KGeF3", "space_group": "P2_1/m", "property": "Bader charges", "method": {"name": "r²SCAN+rVV10, with Bader's analysis of the density", "program": "our DFT code", "known_error": "In our tests on over 100 crystals, our DFT code's and VASP's mean charges of an element differed by 0.01 e in the median, and by about 0.3 e at most, in perchlorates, where our DFT code's match a calculation with all the electrons."}, "notes": ["A Bader charge is not an oxidation state: in a salt it's usually smaller, and in an alloy it also counts how the atoms share the space.", "Our own script averages the atoms' charges, and gives any maximum of the density on a bond between two like atoms of a non-metal or metalloid to those atoms.", "The remaining notes are on the crystal's structure and ground state.", "The gap of a halide in r²SCAN+rVV10 is typically 25 to 35% too narrow, by our tests."], "values": {"mean_charges_e": {"K": 0.9, "Ge": 1.45, "F": -0.78}, "mean_basin_volumes_Å3": {"K": 19.4, "Ge": 19.6, "F": 16.2}}, "structure": {"cell": {"a": 4.563, "b": 5.505, "c": 7.067, "beta": 98.66}, "sites": [["K", "2e", 0.1986, 0.25, 0.3382], ["Ge", "2e", 0.3965, 0.25, 0.859], ["F", "2e", 0.7786, 0.25, 0.8032], ["F", "4f", 0.2956, 0.0136, 0.6773]], "relaxed_in": "r²SCAN+rVV10", "starting_structure": "a calculated one, made by putting other elements into a structure from the Materials Project or the Crystallography Open Database and relaxing it with the learned potential PET-OMat"}, "ground_state": {"method": "r²SCAN+rVV10", "program": "our DFT code", "energy_above_hull_meV_per_atom": 85, "magnetic_order": "none"}, "run_times": {"this_property": ["Our DFT code, r²SCAN+rVV10 single point with Bader charges (10 atoms, 224 k-points): 17 s on 16 vCPUs (Intel Xeon)."]}}